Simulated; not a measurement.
{"formula": "Ni3Rh3Pt", "space_group": "R-3", "property": "Bader charges", "method": {"name": "r²SCAN, with Bader's analysis of the density", "program": "our DFT code", "known_error": "In our tests on over 100 crystals, our DFT code's and VASP's mean charges of an element differed by 0.01 e in the median, and by about 0.3 e at most, in perchlorates, where our DFT code's match a calculation with all the electrons."}, "notes": ["A Bader charge is not an oxidation state: in a salt it's usually smaller, and in an alloy it also counts how the atoms share the space.", "Our own script averages the atoms' charges, and gives any maximum of the density on a bond between two like atoms of a non-metal or metalloid to those atoms.", "Electrons between the atoms, as in an electride, count as an atom's unless the density has a maximum there.", "The values leave out spin–orbit coupling.", "The remaining notes are on the crystal's structure and ground state.", "The magnetic orders were compared without spin–orbit coupling, which is strong on Rh, and can change which is lowest.", "r²SCAN can give a metal moments that are too large, or that the real one lacks, and can choose the wrong order."], "structure": {"cell": {"a": 6.951, "c": 12.884}, "sites": [["Ni", "18f", 0.0443, 0.2324, 0.4196], ["Rh", "18f", 0.0421, 0.2401, 0.9168], ["Pt", "6c", 0, 0, 0.2562]], "relaxed_in": "r²SCAN", "starting_structure": "a calculated one from the Alexandria database"}, "values": {"mean_charges_e": {"Ni": 0.22, "Rh": -0.06, "Pt": -0.48}, "mean_basin_volumes_Å3": {"Ni": 10.5, "Rh": 14.0, "Pt": 16.3}}, "ground_state": {"method": "r²SCAN", "program": "our DFT code", "energy_above_hull_meV_per_atom": 51, "magnetic_order": "ferromagnetic"}, "run_times": {"this_property": ["Our DFT code, r²SCAN single point with Bader charges (14 atoms, 576 k-points, spin-polarised): 93 s on 16 vCPUs (Intel Xeon)."]}}